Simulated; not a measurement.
{"formula": "PbHgI2", "space_group": "R3m", "property": "relaxed structure and formation energy", "method": {"name": "r²SCAN+rVV10", "program": "dft"}, "notes": ["A learned potential took the relaxation's first steps, and DFT finished it. No distortion of lower symmetry was looked for, except any that an order of spins or orbitals brings, so the crystal may be unstable against one.", "The values with spin–orbit coupling rest on a further run, with no atom moved. All the others leave it out. In our tests on four compounds of Pb, formation energies lay 0.12 eV per atom below measured enthalpies on average without the coupling, and 0.03 below with it.", "The hull is built from a list of measured and predicted phases of these elements, in the same method. Most of those were relaxed by a learned potential and then loosely by DFT, which in a few left the potential's cell as it was.", "Without spin–orbit coupling, which lowers free atoms of Tl, Pb, Bi and Po, the cohesive energy is too high.", "A label such as I1 counts that element's sites, in the structure's order.", "The formation energy is relative to fcc Pb, solid Hg and solid I₂.", "Our list of phases has no other structure of this formula, so none was compared.", "Without spin–orbit coupling, the gap in r²SCAN+rVV10 of a halide of Tl or Pb is typically about 10% too narrow.", "With spin–orbit coupling a gap in r²SCAN+rVV10 is usually too narrow, so it needn't be nearer the real one than the gap without."], "values": {"formation_energy_eV_per_atom": -0.45, "energy_above_hull_meV_per_atom": 99, "cohesive_energy_eV_per_atom": 2.14, "band_gap_eV": 2.08, "gap_is_direct": true, "least_direct_gap_eV": 2.08, "density_g_per_cm3": 6.59, "volume_Å3_per_atom": 41.71, "magnetic_order": "none", "formation_energy_with_spin_orbit_eV_per_atom": -0.365, "band_gap_with_spin_orbit_eV": 1.34, "least_direct_gap_with_spin_orbit_eV": 1.34, "dimensions_of_bonding": 3, "is_polar": true, "nearest_neighbours_Å": {"Pb–I": 3.23, "Hg–I": 3.85}, "neighbours": {"Pb": "6 I at 3.23 Å [PbI₆ octahedron]", "Hg": "6 I (3 at 3.85 and 3 at 3.86 Å) [distorted HgI₆ trigonal prism]", "I1": "3 Pb at 3.23 Å and 3 Hg at 3.86 Å", "I2": "3 Pb at 3.23 Å and 3 Hg at 3.85 Å"}, "lowest_mixture_of_other_formulas": [{"formula": "PbI2", "space_group": "P6_3mc", "share_of_atoms": 0.75, "formation_energy_eV_per_atom": -0.732, "structure_is_from": "the Materials Project"}, {"formula": "Hg", "share_of_atoms": 0.25}], "energy_above_that_mixture_meV_per_atom": 99}, "structure": {"cell": {"a": 4.488, "c": 28.693}, "sites": [["Pb", "3a", 0, 0, 0], ["Hg", "3a", 0, 0, 0.1669], ["I", "3a", 0, 0, 0.4004], ["I", "3a", 0, 0, 0.5995]], "relaxed_in": "r²SCAN+rVV10", "before_relaxation": {"source": "a calculated one from the Alexandria database", "space_group": "R3m", "cell": {"a": 4.621, "c": 30.839}, "sites": [["Pb", "3a", 0, 0, 0], ["Hg", "3a", 0, 0, 0.1663], ["I", "3a", 0, 0, 0.3945], ["I", "3a", 0, 0, 0.6055]]}}, "notes_on_the_results": {"notes": ["Through its 6 I, Pb shares a face with 1 Hg, edges with 6 Pb and 3 Hg, and corners with 9 Hg. Through its 6 I, Hg shares a face with 1 Pb, edges with 3 Pb and 6 Hg, and corners with 9 Pb.", "The crystal's strongest bonds, judged by their lengths, formed layers before its relaxation, and now form a three-dimensional network. A bond that joins them, Hg–I, has shortened from 4.22 to 3.85 Å.", "No moments survive from a start with parallel spins.", "The band gap is direct, at Γ."], "on_the_method": {"known_error": "On compounds with a large volume per atom in our tests, it missed measured formation enthalpies by 0.06 eV per atom and volumes by 1.7% on average. Its competing phases and elements may have used any of our builds. Put on one zero, their energies agreed within 0.13 meV per atom in nine of ten, but about one magnetic run in fifty ended in another state."}}, "run_times": {"relaxation_and_ground_state": ["The learned potential PET-MAD, first guess at the structure, which DFT may not use (4 atoms): 16 s on 4 vCPUs (AMD EPYC).", "r²SCAN+rVV10 single point, 2 runs (4 atoms): 5 s (49 k-points) and 9 s (50 k-points, spin-polarised) on 4 vCPUs (Intel Xeon).", "r²SCAN+rVV10 relaxation, 2 runs (4 atoms, 6 steps): 18 s (50 k-points) and 44 s (338 k-points) on 4 vCPUs (Intel Xeon).", "r²SCAN+rVV10 single point with band energies, 2 runs (4 atoms, 50 k-points): 6 s (bands at 7 k-points) and 11 s (bands at 48 k-points) on 4 vCPUs (Intel Xeon).", "r²SCAN+rVV10+SOC single point with band energies (4 atoms, 49 k-points, bands at 8 k-points): 22 s on 4 vCPUs (Intel Xeon).", "r²SCAN+rVV10+SOC single point with band energies (4 atoms, 49 k-points, with a search for the band edges over many further k-points): 14 s on 16 vCPUs (Intel Xeon).", "Together these used 12 vCPU-minutes."]}}